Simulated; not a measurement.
{"formula": "ScVCl6", "space_group": "C2/c", "property": "a calculation that gave no result", "of": {"calculation": "magnetocrystalline anisotropy", "settings": {"functional": "r2SCAN", "self-consistent": false}}, "method": {"name": "magnetocrystalline anisotropy, for the crystal as relaxed in r²SCAN+U+rVV10 (U = 1 eV on V)", "program": "dft"}, "notes": ["The remaining notes are on the crystal's structure and ground state.", "In our tests on five chlorides and bromides, the gap in r²SCAN with a U was up to 1.5 eV too narrow.", "r²SCAN+U+rVV10 can choose the wrong magnetic order, or give one to a crystal that really has none.", "With a U, an order of the d orbitals can distort a crystal far more than it really does."], "caution": "The crystal's structure or ground state is in some doubt; see the notes after the results.", "structure": {"cell": {"a": 6.188, "b": 10.748, "c": 11.714, "beta": 90.51}, "sites": [["Sc", "4e", 0, 0.1673, 0.25], ["V", "4e", 0, 0.4999, 0.25], ["Cl", "8f", 0.144, 0.3385, 0.3699], ["Cl", "8f", 0.1698, 0.3468, 0.8682], ["Cl", "8f", 0.1859, 0.0063, 0.3675]], "relaxed_in": "r²SCAN+U+rVV10 (U = 1 eV on V)", "starting_structure": "a calculated one, made by putting other elements into a structure from the Materials Project or the Crystallography Open Database and relaxing it with the learned potential PET-OMat"}, "ground_state": {"method": "r²SCAN+U+rVV10", "program": "dft", "energy_above_hull_meV_per_atom": 8, "magnetic_order": "antiferromagnetic", "kind_of_order_is_decided_in_this_method": false}, "notes_on_the_results": {"notes": ["The anisotropy is not settled, since second variation comes out unstable, and self-consistent runs alone aren't made for an order of so low a symmetry. The finest k-mesh has 48 points, with a smearing of 0.05 eV. An unstable response may be the method's fault, or the calculated collinear order may be no minimum.", "The remaining notes are on the crystal's structure and ground state.", "The crystal's relaxation began in space group P-31c with 16 atoms in the primitive cell, and didn't keep that symmetry.", "The magnetic order is undecided, since the lowest states are too close to rank with confidence.", "The gap depends on the order: in r²SCAN+U+rVV10 and on the same k-points, another state, with a net moment of 2.0 μB per formula unit, has a gap that is 0.07 eV narrower."]}, "run_times": {"this_calculation": ["r²SCAN single point with force-theorem magnetic anisotropy, stopped by an error, 3 runs (16 atoms, 30 k-points, spin-polarised): 1.7 to 3.1 min each on 16 vCPUs (Intel Xeon), summing to 6.8 min.", "r²SCAN single point (16 atoms, 30 k-points, spin-polarised): 3.2 min on 4 vCPUs (Intel Xeon).", "r²SCAN single point (16 atoms, 48 k-points, spin-polarised): 50 s on 16 vCPUs (Intel Xeon).", "pymatgen, Ewald sums of magnetic dipoles: 1 s on 4 vCPUs (AMD EPYC).", "Together these used 2.3 vCPU-hours."]}}